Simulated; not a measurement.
{"material": "amorphous Ga₀.₈Zr₀.₂O₁.₆ on 4H-SiC", "family": "amorphous insulators on GaN and silicon carbide", "design": {"channel": "4H-SiC", "host": "Ga", "guest": "Zr", "share": 0.2, "nitrogen": 0}, "what": "one cell of amorphous Ga₀.₈Zr₀.₂O₁.₆", "formula": "Ga36Zr9O72", "method": "Quenched from the melt with the learned potential PET-MAD, which also gave the vibrations, and relaxed with its cell in r²SCAN (our DFT code). The gap with vibrations is from one snapshot, so its difference from the gap at rest is noisy. A gap is at Γ. It passes over one filled level for every 20 anions, and up to as many empty ones that are spread over fewer than ten atoms. The optical permittivity is from r²SCAN in VASP.", "check_against_measurements": {"summary": "Barriers for holes were compared with 18 photoemission values from three groups, mostly of simple oxides on GaN. A change of insulator within one group's values was 0.63 eV off, against 1.03 eV for predicting no change, but among the metal oxides alone it was hardly better than predicting no change. Barriers for electrons failed the same check (1.6 eV off, no better than no change), and oxynitrides, the interface's own dipole and the other properties are unchecked.", "properties": {"barrier for holes": {"bar": "missed, with an error in a change of 0.63 eV, where 0.5 was allowed and predicting no change gives 1.03", "least_change_taken_as_resolved": "0.65 eV"}}, "failed": {"barrier for electrons": "an error in a change of 1.63 eV, against a bar of 0.50 and 1.60 for predicting no change"}}, "known_limit": "Against 12 measured cases on GaN and SiC, ten of this method's conduction edges were within about 0.8 eV, as often high as low. MgO's was about 3 eV too low, and that of an oxide of Al and Ti 1.5 eV too high. So a change in the barrier for electrons between insulators was no better than predicting none.", "caveats": ["By our own rule, a cell is partly crystallised if its cations' strongest Bragg peak is over half a perfect crystal's. Glassy ones have 0.15 to 0.4 of it, and some lie between.", "The hybrid's gaps of these glasses can miss those of real films by about 2 eV either way. Silica's is 9.9 eV against a measured 8.9 (Afanas'ev and Stesmans, 2000), and MgO's barriers on GaN are 2.3 eV for holes and 0.1 for electrons, against a measured 1.2 and 2.8 (Supardan and colleagues, 2019)."], "quench_ps": 13.8, "partly_crystallised": false, "density_g_cm3": 5.088, "optical_permittivity_zz": 3.644, "gap_ev": {"r2scan": 2.971, "hse06": 4.073, "dielectric_dependent_pbe0": 5.053, "dielectric_dependent_pbe0_with_vibrations": 4.881}, "cations": {"Ga": {"anions_around": 4.472, "median_bond_angstrom": 1.89}, "Zr": {"anions_around": 6.667, "median_bond_angstrom": 2.121}}, "largest_force_left_ev_angstrom": 0.063, "structure_from_learned_potential": {"lattice_angstrom": [[11.381, 0.0, 0.0], [0.0, 11.381, 0.0], [0.0, 0.0, 11.381]], "sites_fractional": [["O", 0.4813, 0.5169, 0.9007], ["O", 0.7807, 0.7605, 0.7863], ["O", 0.6106, 0.3605, 0.7395], ["O", 0.105, 0.7614, 0.4248], ["Ga", 0.9879, 0.2537, 0.7785], ["O", 0.1115, 0.4036, 0.1533], ["O", 0.5789, 0.3264, 0.2817], ["Ga", 0.4521, 0.2687, 0.6775], ["Ga", 0.9713, 0.3907, 0.2485], ["Ga", 0.1994, 0.5374, 0.1511], ["O", 0.9199, 0.7426, 0.9859], ["Ga", 0.8346, 0.3524, 0.9597], ["Ga", 0.6961, 0.0331, 0.9862], ["O", 0.5824, 0.5106, 0.136], ["Ga", 0.4804, 0.721, 0.5995], ["O", 0.7733, 0.6737, 0.1643], ["Ga", 0.0712, 0.5196, 0.7062], ["Ga", 0.5888, 0.257, 0.1356], ["Ga", 0.1121, 0.5762, 0.4268], ["Ga", 0.9444, 0.0159, 0.6652], ["O", 0.0238, 0.5829, 0.5654], ["O", 0.9728, 0.6283, 0.7823], ["O", 0.738, 0.5321, 0.3389], ["O", 0.7558, 0.1856, 0.384], ["Ga", 0.9037, 0.8556, 0.0987], ["Ga", 0.3592, 0.9014, 0.0435], ["O", 0.3079, 0.0293, 0.9439], ["O", 0.1852, 0.5605, 0.8292], ["O", 0.7779, 0.5207, 0.9474], ["O", 0.5313, 0.79, 0.7344], ["O", 0.9907, 0.9855, 0.0623], ["Ga", 0.2472, 0.8105, 0.49], ["O", 0.2246, 0.4606, 0.5001], ["Zr", 0.9453, 0.8895, 0.4182], ["Zr", 0.9272, 0.1885, 0.433], ["O", 0.1138, 0.9733, 0.3117], ["Ga", 0.5313, 0.8, 0.8912], ["Ga", 0.0364, 0.0756, 0.1976], ["O", 0.4532, 0.2638, 0.8668], ["O", 0.964, 0.7975, 0.2406], ["O", 0.6513, 0.8638, 0.2919], ["O", 0.0245, 0.0973, 0.779], ["O", 0.3299, 0.3856, 0.7027], ["O", 0.7764, 0.9562, 0.4442], ["O", 0.8789, 0.1999, 0.611], ["Ga", 0.4251, 0.0721, 0.2429], ["Zr", 0.1565, 0.7871, 0.2392], ["O", 0.9919, 0.5513, 0.3039], ["O", 0.2437, 0.9603, 0.5441], ["O", 0.4698, 0.9576, 0.1403], ["O", 0.1512, 0.132, 0.0879], ["O", 0.5403, 0.7304, 0.4473], ["Zr", 0.3135, 0.4458, 0.8692], ["Ga", 0.1753, 0.068, 0.4359], ["Zr", 0.7231, 0.0292, 0.2779], ["O", 0.8397, 0.3295, 0.794], ["Zr", 0.0822, 0.7042, 0.9124], ["O", 0.6646, 0.3347, 0.0115], ["O", 0.747, 0.1484, 0.8914], ["O", 0.9302, 0.3701, 0.4163], ["O", 0.3335, 0.0919, 0.3753], ["Ga", 0.3904, 0.0408, 0.5344], ["Ga", 0.4663, 0.6067, 0.0517], ["O", 0.1251, 0.8621, 0.8825], ["Ga", 0.6818, 0.8821, 0.7249], ["O", 0.3977, 0.7609, 0.9687], ["O", 0.0061, 0.0385, 0.5054], ["O", 0.4427, 0.5399, 0.3592], ["O", 0.0908, 0.3569, 0.7], ["O", 0.8658, 0.725, 0.4419], ["O", 0.7076, 0.7901, 0.5913], ["O", 0.9911, 0.2982, 0.9468], ["O", 0.4996, 0.5555, 0.6143], ["O", 0.9981, 0.2253, 0.2593], ["Ga", 0.1148, 0.2827, 0.0463], ["Ga", 0.5829, 0.4875, 0.2988], ["Ga", 0.6384, 0.8633, 0.4626], ["Ga", 0.5701, 0.3813, 0.8933], ["O", 0.9573, 0.8584, 0.6135], ["O", 0.4917, 0.7122, 0.1799], ["Ga", 0.7854, 0.6785, 0.9192], ["Ga", 0.4324, 0.705, 0.3307], ["O", 0.6329, 0.7161, 0.9904], ["Ga", 0.6412, 0.7827, 0.152], ["O", 0.5819, 0.1716, 0.6206], ["Ga", 0.8115, 0.46, 0.4675], ["O", 0.3234, 0.6947, 0.5654], ["O", 0.1309, 0.672, 0.0843], ["O", 0.8515, 0.4018, 0.133], ["Ga", 0.6365, 0.4761, 0.6295], ["Zr", 0.7366, 0.1905, 0.7204], ["O", 0.3153, 0.816, 0.335], ["Ga", 0.3591, 0.1796, 0.9747], ["O", 0.7821, 0.543, 0.6069], ["O", 0.7502, 0.9132, 0.0952], ["Zr", 0.8707, 0.7054, 0.6304], ["O", 0.7783, 0.0119, 0.6998], ["O", 0.454, 0.3376, 0.5114], ["O", 0.3326, 0.1692, 0.6232], ["O", 0.2463, 0.3017, 0.9515], ["Ga", 0.7418, 0.5196, 0.1085], ["O", 0.2166, 0.6118, 0.2932], ["O", 0.6112, 0.9422, 0.8795], ["O", 0.3264, 0.5181, 0.0553], ["Ga", 0.1401, 0.9917, 0.9818], ["O", 0.2133, 0.8935, 0.1092], ["Ga", 0.8638, 0.6537, 0.299], ["Ga", 0.2125, 0.3074, 0.5857], ["O", 0.4332, 0.1989, 0.1215], ["O", 0.6827, 0.3721, 0.5106], ["O", 0.1295, 0.2187, 0.4779], ["Zr", 0.5896, 0.2339, 0.4439], ["O", 0.9022, 0.0282, 0.2878], ["O", 0.511, 0.9397, 0.543], ["O", 0.6771, 0.1226, 0.125], ["O", 0.5588, 0.0932, 0.3347], ["Ga", 0.386, 0.488, 0.5086]]}, "structure_after_r2scan": {"lattice_angstrom": [[11.534, 0.22, -0.31], [0.22, 11.401, -0.108], [-0.31, -0.108, 11.14]], "sites_fractional": [["O", 0.4738, 0.5131, 0.9044], ["O", 0.7824, 0.7668, 0.791], ["O", 0.6105, 0.3578, 0.7503], ["O", 0.1085, 0.7641, 0.4347], ["Ga", 0.9936, 0.2539, 0.7667], ["O", 0.123, 0.3956, 0.1673], ["O", 0.578, 0.3328, 0.2892], ["Ga", 0.4566, 0.2738, 0.6769], ["Ga", 0.9793, 0.3865, 0.2519], ["Ga", 0.2005, 0.5325, 0.1574], ["O", 0.9165, 0.7377, 0.9925], ["Ga", 0.8692, 0.3901, 0.9482], ["Ga", 0.6876, 0.0371, 0.9855], ["O", 0.5747, 0.5266, 0.1428], ["Ga", 0.4984, 0.7117, 0.5937], ["O", 0.7653, 0.662, 0.1652], ["Ga", 0.0702, 0.5151, 0.709], ["Ga", 0.577, 0.2585, 0.1414], ["Ga", 0.1134, 0.5801, 0.4306], ["Ga", 0.9448, 0.0136, 0.671], ["O", 0.0268, 0.5849, 0.568], ["O", 0.9662, 0.6173, 0.7883], ["O", 0.737, 0.5214, 0.3472], ["O", 0.7599, 0.1808, 0.3911], ["Ga", 0.9013, 0.8611, 0.0977], ["Ga", 0.3364, 0.9031, 0.0324], ["O", 0.2897, 0.0316, 0.9302], ["O", 0.1832, 0.5633, 0.8304], ["O", 0.7655, 0.5242, 0.9394], ["O", 0.5367, 0.7888, 0.7306], ["O", 0.9784, 0.9876, 0.0513], ["Ga", 0.2546, 0.806, 0.4949], ["O", 0.227, 0.4571, 0.493], ["Zr", 0.9483, 0.8839, 0.4214], ["Zr", 0.9348, 0.1786, 0.4289], ["O", 0.1165, 0.9754, 0.3056], ["Ga", 0.5226, 0.8107, 0.8879], ["Ga", 0.033, 0.0735, 0.1879], ["O", 0.4548, 0.2578, 0.8664], ["O", 0.9643, 0.7985, 0.2414], ["O", 0.6448, 0.8697, 0.286], ["O", 0.0311, 0.0926, 0.8033], ["O", 0.3333, 0.3919, 0.7001], ["O", 0.7804, 0.9506, 0.4425], ["O", 0.8992, 0.184, 0.6281], ["Ga", 0.4244, 0.0722, 0.2401], ["Zr", 0.1529, 0.7886, 0.2365], ["O", 0.9912, 0.5448, 0.3082], ["O", 0.261, 0.9583, 0.5472], ["O", 0.4531, 0.9619, 0.1264], ["O", 0.1337, 0.131, 0.0729], ["O", 0.5439, 0.7338, 0.4396], ["Zr", 0.3109, 0.4449, 0.8721], ["Ga", 0.1847, 0.0619, 0.4334], ["Zr", 0.7248, 0.0284, 0.2771], ["O", 0.8436, 0.3266, 0.7952], ["Zr", 0.075, 0.7061, 0.9142], ["O", 0.6548, 0.3474, 0.0367], ["O", 0.7219, 0.1554, 0.8906], ["O", 0.9322, 0.3609, 0.4202], ["O", 0.3375, 0.0876, 0.3746], ["Ga", 0.401, 0.0418, 0.5351], ["Ga", 0.4534, 0.6134, 0.0481], ["O", 0.1071, 0.8621, 0.8722], ["Ga", 0.6781, 0.8873, 0.7237], ["O", 0.3912, 0.765, 0.9536], ["O", 0.0146, 0.0289, 0.5122], ["O", 0.4389, 0.5438, 0.358], ["O", 0.0954, 0.3525, 0.6925], ["O", 0.867, 0.7233, 0.4415], ["O", 0.7091, 0.7902, 0.5895], ["O", 0.0188, 0.3335, 0.9293], ["O", 0.5183, 0.5509, 0.611], ["O", 0.9936, 0.2215, 0.2558], ["Ga", 0.1276, 0.2864, 0.0449], ["Ga", 0.5797, 0.4937, 0.3041], ["Ga", 0.6408, 0.8651, 0.4573], ["Ga", 0.5662, 0.3744, 0.903], ["O", 0.9562, 0.8551, 0.622], ["O", 0.4812, 0.7241, 0.1741], ["Ga", 0.778, 0.6844, 0.9252], ["Ga", 0.4282, 0.7068, 0.3254], ["O", 0.6288, 0.7244, 0.9875], ["Ga", 0.6361, 0.7758, 0.1525], ["O", 0.5822, 0.1701, 0.6219], ["Ga", 0.8138, 0.4469, 0.4774], ["O", 0.3398, 0.6827, 0.5581], ["O", 0.1255, 0.663, 0.0852], ["O", 0.8665, 0.4124, 0.1206], ["Ga", 0.6518, 0.4682, 0.6448], ["Zr", 0.7375, 0.1904, 0.7231], ["O", 0.311, 0.8165, 0.3378], ["Ga", 0.3606, 0.1716, 0.9655], ["O", 0.7868, 0.5415, 0.6133], ["O", 0.7486, 0.9167, 0.0965], ["Zr", 0.8692, 0.7056, 0.634], ["O", 0.7815, 0.0117, 0.7073], ["O", 0.4629, 0.3444, 0.5116], ["O", 0.3391, 0.1758, 0.6172], ["O", 0.2531, 0.3005, 0.9517], ["Ga", 0.7263, 0.5031, 0.1028], ["O", 0.2119, 0.6141, 0.2997], ["O", 0.6026, 0.9484, 0.8744], ["O", 0.3227, 0.5204, 0.0594], ["Ga", 0.1081, 0.0132, 0.9405], ["O", 0.2036, 0.8796, 0.1033], ["Ga", 0.8587, 0.6417, 0.3017], ["Ga", 0.217, 0.3085, 0.5786], ["O", 0.4264, 0.2008, 0.1221], ["O", 0.7057, 0.3504, 0.5389], ["O", 0.13, 0.2105, 0.476], ["Zr", 0.5948, 0.2357, 0.4469], ["O", 0.904, 0.03, 0.2898], ["O", 0.5289, 0.9481, 0.5482], ["O", 0.6658, 0.1236, 0.1264], ["O", 0.5603, 0.0964, 0.3339], ["Ga", 0.3859, 0.4951, 0.5103]]}, "run_times": ["r²SCAN and HSE06 on the channel's crystal in our DFT code (8 atoms): 8 s on 16 vCPUs (Intel Xeon).", "melt, quench and vibrations of the glass with PET-MAD, 6 runs (117 atoms): 2,547 to 2,969 s each on 4 vCPUs (AMD EPYC).", "r²SCAN relaxation of the glass in our DFT code, 6 runs (117 atoms): 190 to 483 s each on 16 vCPUs (AMD EPYC, Intel Xeon).", "levels of the glass in our DFT code, once with HSE06 and twice with dielectric-dependent PBE0, 6 runs (117 atoms): 322 to 690 s each on 16 vCPUs (AMD EPYC, Intel Xeon).", "melt and quench of the insulator on the channel with PET-MAD, 10 runs (284 atoms): 538 to 1,814 s each on 16 vCPUs (AMD EPYC, Intel Xeon).", "r²SCAN relaxation of the stack in our DFT code, 10 runs (380 atoms): 202 to 632 s each on 16 vCPUs (Intel Xeon)."]}